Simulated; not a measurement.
{"formula": "BaLaAuTeSe2", "space_group": "Cmcm", "property": "refractive index and optical absorption", "method": {"name": "r²SCAN+rVV10 by independent particles, moved to HSE06's gap, without excitons, local fields, phonons or spin–orbit coupling", "program": "dft", "known_error": "In our tests on 54 crystals with direct gaps over 1.2 eV, it missed the refractive index measured below the gap by 3% on average, while Abbe numbers were about a quarter too high, and absorption near the edge was often only half the measured."}, "notes": ["If p, d or f levels of Au and Te form a band edge, spin–orbit coupling mixes them, which can brighten a weak or forbidden transition, though not one that parity forbids, and can shrink the spread between polarisations. r²SCAN+rVV10 misplaces the f levels of La, so the transitions from or to them are unreliable.", "The onsets share the error of HSE06's gap. In our tests on 150 semiconductors to which it gave 1 to 4 eV, HSE06 missed the measured gap by 0.3 eV on average, and was up to about 1 eV too narrow in ionic ones.", "Coordinates of k are in the reciprocal axes of the conventional cell.", "The remaining notes are on the crystal's structure and ground state.", "The gap in r²SCAN+rVV10 is typically 20 to 30% too narrow, by our tests."], "caution": "Some of these results are doubtful; see the notes after them.", "values": {"refractive_index_at_long_wavelengths": 2.72, "electronic_permittivity": 7.42, "refractive_index_at_589_nm": 3.07, "refractive_index_at_589_nm_by_polarisation": {"along a": 3.15, "along b": 3.0, "along c": 3.07}, "birefringence_at_long_wavelengths": 0.083, "birefringence_at_589_nm": 0.15, "abbe_number": null, "onset_of_direct_absorption_at_1_per_μm_eV": 2.21, "onset_above_band_gap_eV": 0.45, "onset_of_direct_absorption_at_10_per_μm_eV": 2.87, "direct_absorption_at_589_nm_per_μm": 0.72, "efficiency_of_an_ideal_solar_cell_0.5_μm_thick_by_direct_absorption_percent": 17.3}, "structure": {"cell": {"a": 4.371, "b": 14.642, "c": 11.563}, "sites": [["Ba", "4c", 0, 0.2272, 0.25], ["La", "4a", 0, 0, 0], ["Au", "4c", 0, 0.5272, 0.25], ["Te", "4c", 0, 0.9084, 0.25], ["Se", "8f", 0, 0.3656, 0.5664]], "relaxed_in": "r²SCAN+rVV10", "starting_structure": "a calculated one from the Open Quantum Materials Database"}, "ground_state": {"method": "r²SCAN+rVV10", "program": "dft", "energy_above_hull_meV_per_atom": 62, "magnetic_order": "none"}, "notes_on_the_results": {"notes": ["Every transition is moved up by 0.36 eV, which makes the least direct gap 1.82 eV, as in HSE06. The band gap in HSE06 is 1.76 eV, and without phonons nothing is absorbed between the two.", "The transition across r²SCAN+rVV10's least direct gap, at a point near k = (0, 0.67, 0), is weak: its Kane energy 2|p|²/m is 0.02 eV, as a mean over polarisations (0.05 along a, 0.00 along b and 0.00 along c). The first transition at that point whose mean Kane energy is 1 eV or more lies 1.06 eV higher.", "Direct absorption that is under 1 per μm, but can still matter in a thick piece, begins at the least direct gap of 1.82 eV.", "Some polarisation reaches 1 per μm at 1.94 eV, and at 2.44 eV all of them do, a spread of 0.50 eV. By axis, it is first reached at 1.94 eV along a, 2.44 eV along b and 2.38 eV along c. In between, the strongest absorption falls back to 1.5 per μm, at 2.14 eV.", "Up to 9 eV, the mean ε₂, smoothed, has peaks of 12 at 3.8 eV and 7.3 at 7.1 eV.", "Light of 589 nm lies above the direct gap, so the index there is the real part of a complex one, which we haven't tested and which can change fast with the wavelength. The mean index rises by 0.3444 from 656 to 486 nm, for an Abbe number of 6.0, which doesn't count, since the crystal absorbs at or near those wavelengths.", "Sunlight (AM1.5G) offers 20.8 mA/cm² above the band gap of 1.76 eV, of which a film 500 nm thick on a mirror, with no reflection at its front, absorbs 13.0 by direct transitions. With only the radiative loss of a perfect absorber with that gap, a film's efficiency would be 17.3%.", "Spin–orbit coupling, which is left out, narrows the least direct gap by 0.10 eV, and may move the onsets by as much."]}, "run_times": {"this_property": ["HSE06 single point with band energies (12 atoms, 48 k-points, bands at 1 k-point): 51 s on 16 vCPUs (AMD EPYC).", "r²SCAN+rVV10 single point with independent-particle optics, 2 runs (12 atoms, 81 k-points): 53 s (1 k-point for the optics, 54 empty bands) and 18 min (99 empty bands) on 4 vCPUs (AMD EPYC).", "Together these used 88 vCPU-minutes."]}}